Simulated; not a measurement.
{"fragment": "CHC", "formula": "C2H", "covered_by": "N*, 4 in the cell, or 3.9 a nm²", "face": "Ru(0001)", "about": "Part of a network of reactions for the thermal atomic layer deposition of Ru on itself. The slab was cut from the crystal at rev-vdW-DF2's lattice (a = 2.711, c = 4.276 Å), and is 6.4 Å thick, with its lowest 50% of atoms held. In rev-vdW-DF2's tests of this slab with Cl, CO and an adatom, a finer k-mesh than the energies' moved an energy of adsorption by up to 0.01 eV (0.5%), a wider cell (where the site was the same) by 0.01 eV (0.6%), and more held layers by 0.07 eV (3.3%), where the percentages are of those energies' mean size.", "method": "Plane-wave PAW DFT in our DFT code. rev-vdW-DF2 made the structures and vibrations, from starts that learned potentials proposed, and r²SCAN+rVV10, optB88-vdW and RPBE are single points on those structures. optB88-vdW is close kin to rev-vdW-DF2, so their agreement shows little. RPBE has no dispersion, so it binds large fragments too weakly, to the slab and to each other. A star marks what is adsorbed. Energies are electronic, with no zero-point energy unless they say so. PET-MAD ran with D3 dispersion. The slab is Ru64, with its lowest 32 atoms held, in a cell of 1.02 nm² by 22.5 Å, with a dipole correction. Its k-mesh is 2×2 shifted for structures and 3×3 shifted for energies, which are extrapolated from a Gaussian smearing of 0.2 eV. Each energy had a search for lower electronic states. rev-vdW-DF2's also tested for a magnet, and the other methods have spin only where it found one. In a bond or a structure the slab's atoms are marked (s) and the layer's (l), and z is from the slab's highest atom under the layer alone. Atoms count as bonded within 1.22 times the sum of their covalent radii plus 0.1 Å, and hollows of different stacking aren't told apart. Wavenumbers are with the slab held still, so by the reduced mass the stretch of a bond to one of its atoms is too low, by up to about half where that atom is much the lighter. The layer is held still too, so the stretch of a heavy atom's bond to one of its light atoms can be several times too low. The layer's copies are spectators, and whatever the equation names is added to them. Every structure has that same count, which stay whole on the slab but are arranged anew, and its energy is taken against the layer alone, as its own search arranged it, which needn't be the lowest way. What is added can squeeze the spectators into the rest of a small cell, which can cost more than on a wide face at this coverage. Only a metal atom that is added, bare or in a complex, may bond to spectators, and not if one of its ligands is their like. Any other bond to one counts as another species, and so as another step. Whether such a layer would form, or last at a process's temperature, isn't tested here.", "the_layer_alone_in_rev-vdW-DF2": {"copies_by_their_bonds": {"N to 3 Ru": 4}}, "known_errors": ["Against 9 binding energies of H, O and small molecules on Ru, Rh and Ir, derived from measurements, the mean absolute error was 0.33 eV (29% of the mean size) in rev-vdW-DF2, 0.49 (43%) in r²SCAN+rVV10, 0.33 (29%) in optB88-vdW and 0.29 (25%) in RPBE. In rev-vdW-DF2, all of them were too strong. RPBE's error is mostly that of NH₃ and two alkanes, which it binds too weakly or not at all. In rev-vdW-DF2, 7 differences between them of over 0.2 eV (0.61 on average) were 25% off, and 100% had the right sign. So rev-vdW-DF2 missed our pass mark (0.2 eV and 25%, with differences under 50% off and 85% right in sign). Trends between faces are barely tested. No measured case had a halogen, a precursor or a large ligand, or was on Mo or a compound.", "That check is of clean faces. Among spectators only two values were checked, water's binding among O on Ru and CO's barrier to burning among O on Rh (with 0.44 of a layer, against the measured 0.5), and the mean absolute error was 0.18 eV (20% of the mean size) in rev-vdW-DF2, 0.33 (37%) in r²SCAN+rVV10, 0.18 (21%) in optB88-vdW and 0.27 (30%) in RPBE. These are too few for a pass.", "A lower arrangement may exist. A fragment that is no step's reactant has seldom had such a start.", "Of 161 random states and tops on covered faces, a search twice as long from another seed found one lower by over 0.1 eV for 29 (18%), by 1.12 eV at most, and only a higher one for 25. It found one for 1 of the 2 that had none.", "In 14 random cases with no spin in the narrower cells, VASP's r²SCAN+rVV10 gave the saddles' heights over their two ends within 0.008 eV of this program's on average (1.0% of their mean size), and 0.04 eV at worst."], "search": "The learned potential PET-MAD relaxed 56 starts, and then 32 changes to the lowest. Another learned potential relaxed the lowest again. DFT relaxed 5 of the proposed structures.", "reaction": "2 CH4(g) → CHC* + 3.5 H2(g)", "its_energy_eV": {"covered": {"rev-vdW-DF2": 2.62, "r²SCAN+rVV10": 2.85, "optB88-vdW": 2.75, "RPBE": 3.37, "range": "0.75 eV, 26% of their mean size (0.23 eV without RPBE)", "signs": "agree"}, "clean": {"rev-vdW-DF2": 1.84, "r²SCAN+rVV10": 1.99, "optB88-vdW": 1.96, "RPBE": 2.58}}, "rise_from_the_clean_face_eV": {"rev-vdW-DF2": 0.78, "r²SCAN+rVV10": 0.86, "optB88-vdW": 0.78, "RPBE": 0.8, "range": "0.08 eV, 10% of their mean size (0.08 eV without RPBE)", "signs": "agree"}, "in_rev-vdW-DF2": {"bonded": "C to 3 Ru (×2)", "bonded_on_the_clean_face": "C to 3 Ru (×2)", "bonds_to_the_slab_Å": {"C1–Ru(s)": [1.98, 2.04, 2.07], "C2–Ru(s)": [2.22, 2.24, 2.27]}, "own_bonds_Å": {"C1–C2": 1.38, "C2–H3": 1.09}, "bader_charge_e": -0.68, "bader_charges_e": {"C1": -0.48, "C2": -0.32, "H3": 0.12}, "work_function_eV": {"the_layer_alone": 5.59, "with_it": 5.39}, "wavenumbers_cm-1": "221 299 429 448 515 733 920 1273 3052", "to_the_nearest_spectators_Å": ["C1–N(l) 2.94", "C2–N(l) 3.27", "C2–N(l) 4.27"], "structure_Å": "C1 0.00 0.00 1.24; C2 -0.01 -1.33 1.61; H3 -0.01 -1.75 2.62; Ru(s) -1.43 -0.73 -0.06; Ru(s) 1.39 -0.76 -0.04; Ru(s) -0.03 1.63 0.13; Ru(s) -0.07 -2.93 0.06; N(l) -1.51 2.52 1.09; N(l) 0.03 -4.56 1.08; N(l) -4.14 -2.27 1.03"}, "run_times": ["a search for a fragment's layers with the learned potential PET-MAD (84 atoms): 798 s on 16 vCPUs (AMD EPYC).", "anneals by molecular dynamics, and relaxations with a learned potential, and not DFT (68 atoms): 113 s on one shared H100.", "relaxations with a learned potential, and not DFT, 2 runs (68 to 71 atoms): 1 to 2 s each on one shared H100.", "rev-vdW-DF2 relaxation of a slab in our DFT code, 10 runs (68 to 71 atoms): 28 to 122 s each on 16 vCPUs (AMD EPYC, Intel Xeon).", "rev-vdW-DF2 single point on a slab in our DFT code, with a search for lower electronic states, 4 runs (68 to 71 atoms): 22 to 592 s each on 16 vCPUs (AMD EPYC, Intel Xeon).", "a search for a fragment's poses with the learned potential PET-MAD (67 atoms): 72 s on 16 vCPUs (AMD EPYC).", "a search for a fragment's poses among spectators with the learned potential PET-MAD (71 atoms): 193 s on 16 vCPUs (Intel Xeon).", "r²SCAN+rVV10 single point on a slab in our DFT code, with a search for lower electronic states, 2 runs (68 to 71 atoms): 116 to 137 s each on 16 vCPUs (AMD EPYC).", "optB88-vdW single point on a slab in our DFT code, with a search for lower electronic states, 2 runs (68 to 71 atoms): 35 to 124 s each on 16 vCPUs (AMD EPYC, Intel Xeon).", "RPBE single point on a slab in our DFT code, with a search for lower electronic states, 2 runs (68 to 71 atoms): 26 to 37 s each on 16 vCPUs (AMD EPYC).", "rev-vdW-DF2 force constants of an adsorbate by finite differences in our DFT code (71 atoms): 247 s on 16 vCPUs (AMD EPYC)."]}